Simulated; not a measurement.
{"formula": "BaS2", "space_group": "C2/c", "property": "point defect", "of": {"defect": "As on S's site"}, "method": {"name": "DD-RSH-CAM supercell at one k-point, with the atoms held where r²SCAN+rVV10 left them after a search in PBEsol, and corrected for its size", "program": "VASP 6.6.1, with our DFT code for the band gap and the permittivities, and pydefect 0.10.1 for the correction", "known_error": "Four deep acceptors' levels were 0.4 to 1.2 eV deeper than measured."}, "notes": ["Charges from +1 to −1 were calculated, in a supercell of 48 atoms whose images lie 9.5 Å apart. There, at one mean-value k-point, away from Γ, VASP relaxed twelve defect structures with PBEsol, and then, with r²SCAN+rVV10, the best at each charge that the defect held. A relaxation stops, often at its first step in the second functional, once it is predicted to gain under 4 meV more in the first or 8 meV in the second, and that gain is counted. One that runs out of steps may have up to 50 meV left. The size correction (after Kumagai and Oba) uses a static permittivity of 8.1 to 10.0 by axis.", "Each charge's spin was chosen at a k-point that splits degenerate levels, and in PBEsol unless another came close there, so a higher one may be the true one. Only the nearest neighbours are listed, so longer bonds may be left out.", "The remaining notes are on the crystal's structure and ground state.", "The gap in r²SCAN+rVV10 is typically 20 to 30% too narrow, by our tests."], "caution": "Some of these results are doubtful; see the notes after them.", "structure": {"cell": {"a": 9.302, "b": 4.739, "c": 9.03, "beta": 118.32}, "sites": [["Ba", "4e", 0, 0.1437, 0.25], ["S", "8f", 0.1612, 0.353, 0.0221]], "relaxed_in": "r²SCAN+rVV10", "starting_structure": "a measured one from the Crystallography Open Database"}, "values": {"host_band_gap_eV": 3.47, "stable_charges": [1, 0, -1], "transition_levels": [{"charges": "+1/0", "above_valence_band_eV": 1.21, "below_conduction_band_eV": 2.26}, {"charges": "0/-1", "above_valence_band_eV": 2.03, "below_conduction_band_eV": 1.44}]}, "ground_state": {"method": "r²SCAN+rVV10", "program": "our DFT code", "energy_above_hull_meV_per_atom": 6, "magnetic_order": "none"}, "notes_on_the_results": {"notes": ["VASP then ran DD-RSH-CAM on three of the defect's structures and on the perfect cell, with the atoms held. Those are the states that were stable in r²SCAN or might become so, and the hybrid hasn't tested any other charge. The valence-band top is the perfect cell's highest level, moved by r²SCAN's step from its k-point to the true top, and the gap of 3.5 eV is DD-RSH-CAM's by our DFT code. DD-RSH-CAM's share of exact exchange falls from 100% at short range to 21% at long range, which is the inverse of the crystal's electronic permittivity, and is half way between at 0.4 Å.", "As the Fermi level rises through the gap, the defect's charge goes from +1 to 0, then −1. (+1/0) lies 1.21 eV above the valence-band top and 2.26 eV below the conduction-band bottom. (0/−1) lies 2.03 eV above the valence-band top and 1.44 eV below the conduction-band bottom.", "Counting from the valence-band top, the study from r²SCAN+rVV10's energies, in HSE06's gap of 2.7 eV, has (+1/0) at 0.58 eV; (0/−1) at 1.52 eV. That puts (+1/0) 2.12 eV and (0/−1) 1.19 eV below HSE06's conduction-band bottom.", "At a charge of −1, it has 2 S at 2.32 Å, where S had 1 S at 2.11 Å, and lies 0.7 Å off the site, and one S atom has moved 0.8 Å towards the defect's site. At a charge of 0, with one unpaired electron and 57% of the atoms' spin on one As, it has 2 S at 2.22 Å, where S had 1 S at 2.11 Å, and lies 0.7 Å off the site, and one S atom has moved 0.9 Å towards the defect's site. At a charge of +1, with two unpaired electrons and 63% of the atoms' spin on one As, it has 1 S at 2.18 Å, where S had 1 S at 2.11 Å.", "At a charge of 0, DD-RSH-CAM leaves a force of 0.8 eV/Å, net of any in the perfect cell, on an atom, so that state might gain up to some tenths of an eV by relaxing.", "In r²SCAN another spin lay about as low at a charge of +1. The hybrid wasn't run with that spin, so such a charge may be more stable than it seems here.", "The remaining notes are on the crystal's structure and ground state.", "Learned potentials relaxed some other structures of this formula and put them higher, and DFT didn't calculate them, so one may still be lower."]}, "run_times": {"this_property": ["Our DFT code, r²SCAN DFPT permittivity and Born charges with their ground state (6 atoms, 98 k-points, further k-points of its own for the field's response): 14 s on 16 vCPUs (AMD EPYC).", "Our DFT code, RPA@r²SCAN dielectric matrix at one q-point with its ground state (6 atoms, 3 k-points, 731 empty bands, 150 eV screening cutoff): 6 s on 16 vCPUs (AMD EPYC).", "Our DFT code, DD-RSH-CAM single point (6 atoms, 64 k-points): 39 s on 16 vCPUs (AMD EPYC).", "Our DFT code, DD-RSH-CAM's screened stand-in single point with band energies (6 atoms, 64 k-points, bands at 2 k-points): 39 s on 16 vCPUs (AMD EPYC).", "Our DFT code, r²SCAN single point, 2 runs (6 atoms): 5 s (64 k-points) and 9 s (240 k-points) on 4 vCPUs (AMD EPYC).", "Our DFT code, r²SCAN single point with band energies, 3 runs (6 atoms): from 6 s (64 k-points, bands at 20 k-points) to 10 s (64 k-points, bands at 103 k-points) on 4 vCPUs (AMD EPYC), summing to 23 s.", "Our DFT code, HSE06 single point with band energies (6 atoms, 64 k-points, bands at 2 k-points): 34 s on 16 vCPUs (AMD EPYC).", "Our DFT code, r²SCAN DFPT Γ-point phonons, permittivity and Born charges with their ground state (6 atoms, 98 k-points, further k-points of its own for the field's response): 12 s on 16 vCPUs (AMD EPYC).", "pydefect, finite-size charge corrections, 14 runs: 2 s each on 4 vCPUs (AMD EPYC), summing to 28 s.", "Its runs, timed or not, include those on the perfect crystal, and the semilocal search for the defect's structures."]}}